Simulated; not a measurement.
{"formula": "Na2Zn2O3", "space_group": "P2_1/c", "property": "surface energy and band edges", "of": {"face": "(1 0 0)", "termination": "O, with Zn at 0.09 Å beneath it as cut"}, "method": {"name": "r²SCAN on a slab", "program": "dft"}, "notes": ["The cut breaks 11.5 Zn–O (1.99 Å) bonds per nm², for the two new faces together.", "The slab is bare and stoichiometric. A learned potential (PET-OMat) chose its cut and starting positions, from which r²SCAN relaxed it.", "The remaining notes are on the crystal's structure and ground state.", "A real form can lie above another if it is made at high pressure or temperature. DFT can also misrank two forms, as r²SCAN puts rutile above anatase, and hcp Co above bcc.", "The gap of an oxide of Zn, Cd, In or tetravalent Sn in r²SCAN is often half the real one."], "caution": "Some of these results are doubtful; see the notes after them.", "structure": {"cell": {"a": 5.782, "b": 5.88, "c": 5.925, "beta": 118.13}, "sites": [["Na", "4e", 0.1383, 0.1565, 0.4037], ["Zn", "4e", 0.3406, 0.6233, 0.5786], ["O", "2a", 0, 0, 0], ["O", "4e", 0.3586, 0.5886, 0.2453]], "relaxed_in": "r²SCAN", "starting_structure": "a calculated one from the Materials Project", "slab": {"atoms": 42, "thickness_A": 15.3, "surface_cell": {"a": 5.88, "b": 5.92, "gamma": 90.0}}}, "values": {"surface_energy_J_per_m2": null, "ionisation_energy_eV": null, "electron_affinity_eV": null}, "ground_state": {"method": "r²SCAN", "program": "dft", "energy_above_hull_meV_per_atom": 6, "magnetic_order": "none"}, "notes_on_the_results": {"notes": ["More than 3.5 Å below the face, neighbouring atoms move 0.6 Å against each other as the slab relaxes, so it may no longer be a piece of this crystal. So its figures are unreliable, and none is given as a value.", "The remaining notes are on the crystal's structure and ground state.", "The crystal lies 6 meV per atom above another structure of this formula, one from the Materials Project in space group P4_32_12."], "on_the_method": {"known_error": "None applies, since it gives no value."}}, "run_times": {"this_property": ["The learned potential PET-OMat, first guess at the structure, which DFT may not use (14 atoms): 7 s on 4 vCPUs (Intel Xeon).", "The learned potential PET-OMat, screening and relaxations of candidate slabs, 3 runs (at most 128 atoms): from 62 s (1 face) to 6.0 min (14 faces) on 16 vCPUs (Intel Xeon), summing to 8.5 min.", "r²SCAN relaxation in a fixed cell, 2 runs (cell with vacuum): 59 s (56 atoms, 6 k-points, 4 steps) and 65 s (42 atoms, 9 k-points, 9 steps) on 4 vCPUs (Intel Xeon).", "r²SCAN single point, 4 runs: from 5 s (14 atoms, 72 k-points) to 31 s (56 atoms, 8 k-points, cell with vacuum) on 4 vCPUs, summing to 69 s.", "r²SCAN relaxation in a fixed cell, 3 runs (cell with vacuum): from 16 s (28 atoms, 9 k-points, 5 steps) to 62 s (84 atoms, 6 k-points, 4 steps) on 16 vCPUs (Intel Xeon), summing to 1.7 min.", "r²SCAN single point, 3 runs (cell with vacuum): from 14 s (56 atoms, 6 k-points) to 33 s (84 atoms, 8 k-points) on 16 vCPUs (Intel Xeon), summing to 68 s.", "r²SCAN single point, 3 runs: from 17 s (14 atoms, 80 k-points) to 59 s (28 atoms, 16 k-points, cell with vacuum) on 4 vCPUs (Intel Xeon), summing to 98 s.", "r²SCAN single point with band energies, 2 runs (cell with vacuum): 46 s (42 atoms, 16 k-points, bands at 38 k-points) and 86 s (84 atoms, 8 k-points, bands at 18 k-points) on 16 vCPUs (Intel Xeon).", "r²SCAN single point with band energies, 2 runs (14 atoms, bands at 1 k-point): 5 s (64 k-points) and 17 s (36 k-points) on 4 vCPUs.", "HSE06 single point (14 atoms, 64 k-points): 10 s on 16 vCPUs (AMD EPYC).", "HSE06 single point, 2 runs (cell with vacuum): 37 s (28 atoms, 9 k-points) and 2.6 min (56 atoms, 6 k-points) on 16 vCPUs (Intel Xeon).", "Together these used 4.9 vCPU-hours.", "These runs were for 3 cuts of its faces together."]}}